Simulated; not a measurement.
{"formula": "SrLaGaO4", "space_group": "I4mm", "property": "elastic stiffness", "method": {"name": "r²SCAN, from the stresses under strains of about 1% with the atoms relaxed, at 0 K", "program": "dft", "known_error": "In our tests of r²SCAN on semiconductors and insulators without moments, the bulk modulus was typically 6% from the measured one (167 crystals), and the shear modulus 4%, mostly too high (57)."}, "notes": ["The constants are the independent ones, in Voigt's notation, with x along a and y in the plane of a and b.", "The first three moduli are a polycrystal's, as Hill's means of Reuss's and Voigt's bounds, and they give the sound speeds and the Debye temperature. The hydrostatic bulk modulus is a single crystal's, in the limit of zero pressure. The minimum conductivity is Cahill's estimate of what vibrations alone would carry in the same solid fully disordered, at high temperature, and isn't the crystal's.", "An elastically stable crystal can still have unstable vibrations.", "The remaining notes are on the crystal's structure and ground state.", "The gap in r²SCAN is typically 20 to 30% too narrow, by our tests."], "values": {"bulk_modulus_GPa": 155, "shear_modulus_GPa": 79.1, "young_modulus_GPa": 203, "poisson_ratio": 0.28, "elastically_stable": true, "elastic_constants_GPa": {"C11": 251, "C12": 84.7, "C13": 121, "C33": 248, "C44": 85.8, "C66": 87.7}, "density_g_per_cm3": 6.42, "hydrostatic_bulk_modulus_GPa": 155, "bulk_modulus_bounds_GPa": [155, 156], "shear_modulus_bounds_GPa": [78.1, 80.1], "universal_anisotropy_index": 0.13, "bulk_over_shear_modulus": 1.96, "young_moduli_along_x_y_z_GPa": [188, 188, 161], "linear_compressibilities_along_x_y_z_per_TPa": [2.36, 2.36, 1.74], "longitudinal_sound_speed_km_per_s": 6.37, "transverse_sound_speed_km_per_s": 3.51, "mean_sound_speed_km_per_s": 3.91, "debye_temperature_K": 491, "minimum_lattice_thermal_conductivity_W_per_m_K": 1.3}, "measured": ["Measured on SrLaGaO4 (K2NiF4 type, I4/mmm): density 6.388 g/cm³."], "structure": {"cell": {"a": 3.849, "c": 12.575}, "sites": [["Sr", "2a", 0, 0, 0], ["La", "2a", 0, 0, 0.2836], ["Ga", "2a", 0, 0, 0.6353], ["O", "2a", 0, 0, 0.4739], ["O", "2a", 0, 0, 0.8068], ["O", "4b", 0, 0.5, 0.147]], "relaxed_in": "r²SCAN", "starting_structure": "a calculated one from the Materials Project"}, "ground_state": {"method": "r²SCAN", "program": "dft", "energy_above_hull_meV_per_atom": 0, "magnetic_order": "none"}, "run_times": {"this_property": ["r²SCAN relaxation in a fixed cell for the elastic constants, 2 runs (7 atoms, 243 k-points, 5 steps): 9 to 17 s each on 16 vCPUs (AMD EPYC).", "r²SCAN relaxation in a fixed cell for the elastic constants, 3 runs (7 atoms, 243 k-points): from 11 s (2 steps) to 27 s (5 steps) on 4 vCPUs (AMD EPYC), summing to 62 s.", "Together these used 11 vCPU-minutes."]}}